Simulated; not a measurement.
{"formula": "Cu3Sb", "space_group": "Pmmn", "property": "vacancy", "of": {"defect": "Sb vacancy", "charge": 0}, "method": {"name": "r²SCAN supercell, relaxed in a fixed cell", "program": "dft", "known_error": "In 25 pure metals the vacancy's energy was 0.3 eV from the measured one on average and up to 1.1 eV off; no alloy or metallic compound was checked, and of magnetic compounds only two oxides, whose O vacancies were 0.3 and 0.9 eV too high."}, "notes": ["It is in a supercell of 64 atoms that repeats every 10.1 Å.", "The values leave out spin–orbit coupling.", "The remaining notes are on the crystal's structure and ground state.", "A real form can lie above another if it is made at high pressure or temperature. DFT can also misrank two forms, as r²SCAN puts rutile above anatase, and hcp Co above bcc."], "caution": "The crystal's structure or ground state is in some doubt; see the notes after the results.", "values": {"formation_energy_with_its_atom_put_in_its_element_eV": -0.39, "the_same_with_no_atom_moved_eV": 1.33, "element_as": "rhombohedral Sb (space group R-3m)", "change_of_net_moment_muB": 0.0}, "structure": {"origin_choice": 2, "cell": {"a": 4.243, "b": 5.447, "c": 5.054}, "sites": [["Cu", "2a", 0.25, 0.25, 0.2171], ["Cu", "4e", 0.25, 0.504, 0.6452], ["Sb", "2b", 0.25, 0.75, 0.1594]], "relaxed_in": "r²SCAN", "starting_structure": "a calculated one from the Materials Project"}, "ground_state": {"method": "r²SCAN", "program": "dft", "energy_above_hull_meV_per_atom": 101, "magnetic_order": "none"}, "notes_on_the_results": {"notes": ["Since its energy is below zero, the perfect crystal would give up some Sb to the element.", "Relaxing moves the nearest atoms: 12 Cu by 0.11 to 2.71 Å inwards. The distances that shorten by 0.4 Å or more, to under 3.6 Å, are 1 Cu–Cu from 4.48 to 2.55 Å, 2 Cu–Cu from 5.02 to 2.64 Å, 2 Cu–Cu from 4.20 to 2.64 Å, 1 Cu–Sb from 3.80 to 2.68 Å, 1 Cu–Cu from 4.67 to 2.61 Å, 1 Cu–Cu from 3.20 to 2.62 Å and 10 more, which may include new bonds. One further Cu atom moves by 2.6 Å.", "One Sb lies 7.4 Å away, about as far as the supercell reaches, yet its bond to one Cu, which is 4.8 Å from the defect, goes from 2.92 to 3.10 Å. So the distortion may be that of the defect and its copies together, and a lone one's may differ. A learned potential (PET-OMat) gave DFT its first guess. It also pushed the atoms around this vacancy to look for other minima, and the lowest that it reached in that way led DFT to the form that counts. Such a search can miss a still lower one. The potential also relaxed nearby atoms of other elements into the empty site. Only its lowest result was a further starting structure for DFT, with one Cu moved in from 4.8 Å away, though the nearest Cu lies at 2.7 Å. That gave no clearly lower form. Also relaxed: the same site from a starting structure with another element's atom in the empty site, 0.05 eV higher (its largest move is Cu's 4.77 Å and its shortest new contact is Cu–Cu at 2.60 Å); the same site from its first guess, 1.35 eV higher (its largest move is Cu's 0.23 Å). Part of that comparison is only on the relaxation's coarser k-points.", "The remaining notes are on the crystal's structure and ground state.", "Another structure of this formula, one built by analogy with a form of Cu₃As, in space group I-43d, lies 11 meV per atom below the crystal."]}, "run_times": {"this_property": ["The learned potential PET-OMat, relaxations of a supercell with a vacancy (63 atoms, 1 defect position): 88 s on 16 vCPUs (AMD EPYC).", "r²SCAN relaxation in a fixed cell, 3 runs (16 k-points): from 53 s (63 atoms, 5 steps) to 3.0 min (63 atoms, 9 steps) on 16 vCPUs (AMD EPYC), summing to 5.2 min.", "r²SCAN single point, 5 runs (63 atoms): from 63 s (16 k-points, spin-polarised) to 6.4 min (144 k-points) on 16 vCPUs (AMD EPYC), summing to 13 min.", "r²SCAN single point, 5 runs: from 5 s (8 atoms, 128 k-points) to 7.5 min (63 atoms, 16 k-points, spin-polarised) on 4 vCPUs, summing to 14 min.", "r²SCAN single point (63 atoms, 144 k-points): 6.0 min on 16 vCPUs (Intel Xeon).", "r²SCAN relaxation in a fixed cell (63 atoms, 16 k-points, 5 steps): 13 min on 4 vCPUs (Intel Xeon).", "Together these used 8.6 vCPU-hours.", "Its runs, timed or not, include those on the perfect crystal, but not any shared ones behind its element's energy.", "Besides those, the learned potential PET-OMat, relaxations with an atom of another element moved into the empty site: 8 min on 16 vCPUs (AMD EPYC), for 64 vacancies at once."]}}